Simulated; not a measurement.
{"formula": "KMg3AlSi3O10(OH)2", "space_group": "P1", "property": "electric field gradients and quadrupole couplings", "method": {"name": "r²SCAN", "program": "dft", "known_error": "In our tests on 74 crystals, 83 quadrupole couplings of various elements lay typically 10% from the measured ones, and within 25% four times in five, though small ones can be far off."}, "notes": ["The gradients are for atoms at rest. Vzz is the tensor's principal value of largest size. A coupling is the size of eQVzz/h, for the isotope's tabulated quadrupole moment Q (Stone, IAEA, INDC(NDS)-0833, 2021). A site's number counts its element's sites in the structure's order.", "Our tests had no ²H. Where water or a CH₃, NH₃ or NH₄ group turns, a measured coupling is an average, and can be far smaller.", "The remaining notes are on the crystal's structure and ground state.", "The gap in r²SCAN is typically 20 to 30% too narrow, by our tests."], "caution": "Some of these results are doubtful; see the notes after them.", "values": {"sites": {"K": {"Vzz_1e21_V_per_m2": 1.08, "asymmetry": 0.08, "isotope": "39K", "quadrupole_coupling_size_MHz": 1.58, "highest_NQR_line_MHz": 0.791}, "Mg1": {"Vzz_1e21_V_per_m2": -1.14, "asymmetry": 0.92, "isotope": "25Mg", "quadrupole_coupling_size_MHz": 5.49, "highest_NQR_line_MHz": 1.47}, "Mg2": {"Vzz_1e21_V_per_m2": -0.66, "asymmetry": 0.82, "isotope": "25Mg", "quadrupole_coupling_size_MHz": 3.16, "highest_NQR_line_MHz": 0.862}, "Mg3": {"Vzz_1e21_V_per_m2": 1.08, "asymmetry": 0.49, "isotope": "25Mg", "quadrupole_coupling_size_MHz": 5.21, "highest_NQR_line_MHz": 1.5}, "Al": {"Vzz_1e21_V_per_m2": -0.61, "asymmetry": 0.04, "Vzz_axis": "towards a neighbouring O", "isotope": "27Al", "quadrupole_coupling_size_MHz": 2.17, "highest_NQR_line_MHz": 0.65}, "H1": {"Vzz_1e21_V_per_m2": 4.65, "asymmetry": 0.0, "isotope": "2H", "quadrupole_coupling_size_MHz": 0.321, "highest_NQR_line_MHz": 0.241}, "H2": {"Vzz_1e21_V_per_m2": 4.84, "asymmetry": 0.0, "isotope": "2H", "quadrupole_coupling_size_MHz": 0.335, "highest_NQR_line_MHz": 0.251}, "Si1": {"Vzz_1e21_V_per_m2": -2.05, "asymmetry": 0.03}, "Si2": {"Vzz_1e21_V_per_m2": 0.5, "asymmetry": 0.05}, "Si3": {"Vzz_1e21_V_per_m2": -2.07, "asymmetry": 0.04}, "O1": {"Vzz_1e21_V_per_m2": 13.5, "asymmetry": 0.0, "isotope": "17O", "quadrupole_coupling_size_MHz": 8.37, "highest_NQR_line_MHz": 2.51}, "O2": {"Vzz_1e21_V_per_m2": 14.8, "asymmetry": 0.01, "isotope": "17O", "quadrupole_coupling_size_MHz": 9.14, "highest_NQR_line_MHz": 2.74}, "O3": {"Vzz_1e21_V_per_m2": 5.45, "asymmetry": 0.29, "isotope": "17O", "quadrupole_coupling_size_MHz": 3.37, "highest_NQR_line_MHz": 0.996}, "O4": {"Vzz_1e21_V_per_m2": 4.98, "asymmetry": 0.03, "isotope": "17O", "quadrupole_coupling_size_MHz": 3.08, "highest_NQR_line_MHz": 0.924}, "O5": {"Vzz_1e21_V_per_m2": 5.39, "asymmetry": 0.01, "isotope": "17O", "quadrupole_coupling_size_MHz": 3.34, "highest_NQR_line_MHz": 1.0}, "O6": {"Vzz_1e21_V_per_m2": 5.45, "asymmetry": 0.3, "isotope": "17O", "quadrupole_coupling_size_MHz": 3.38, "highest_NQR_line_MHz": 0.996}, "O7": {"Vzz_1e21_V_per_m2": 8.9, "asymmetry": 0.09, "isotope": "17O", "quadrupole_coupling_size_MHz": 5.51, "highest_NQR_line_MHz": 1.65}, "O8": {"Vzz_1e21_V_per_m2": 8.8, "asymmetry": 0.1, "isotope": "17O", "quadrupole_coupling_size_MHz": 5.44, "highest_NQR_line_MHz": 1.63}, "O9": {"Vzz_1e21_V_per_m2": 5.43, "asymmetry": 0.3, "isotope": "17O", "quadrupole_coupling_size_MHz": 3.36, "highest_NQR_line_MHz": 0.991}, "O10": {"Vzz_1e21_V_per_m2": 4.96, "asymmetry": 0.03, "isotope": "17O", "quadrupole_coupling_size_MHz": 3.07, "highest_NQR_line_MHz": 0.922}, "O11": {"Vzz_1e21_V_per_m2": 1.76, "asymmetry": 0.04, "isotope": "17O", "quadrupole_coupling_size_MHz": 1.09, "highest_NQR_line_MHz": 0.327}, "O12": {"Vzz_1e21_V_per_m2": 8.84, "asymmetry": 0.1, "isotope": "17O", "quadrupole_coupling_size_MHz": 5.47, "highest_NQR_line_MHz": 1.64}}}, "structure": {"cell": {"a": 5.301, "b": 5.3, "c": 10.429, "alpha": 79.86, "beta": 84.04, "gamma": 59.99}, "sites": [["K", "1a", -0.0167, 0.0129, 0.0025], ["Mg", "1a", 0.3383, 0.8326, 0.5277], ["Mg", "1a", 0.6657, 0.1658, 0.5267], ["Mg", "1a", 0.9985, 0.5086, 0.527], ["Al", "1a", 0.6566, 0.7493, 0.7905], ["H", "1a", -0.0083, 0.1138, 0.7125], ["H", "1a", 0.0235, 0.8942, 0.3247], ["Si", "1a", 0.3425, 0.2596, 0.256], ["Si", "1a", 0.3236, 0.4142, 0.7942], ["Si", "1a", 0.6761, 0.5909, 0.2562], ["O", "1a", -0.0035, 0.1405, 0.6192], ["O", "1a", 0.0106, 0.87, 0.4178], ["O", "1a", 0.0015, 0.4773, 0.8488], ["O", "1a", 0.3355, 0.2123, 0.4113], ["O", "1a", 0.3309, 0.4662, 0.6336], ["O", "1a", 0.4021, 0.635, 0.8492], ["O", "1a", 0.507, 0.9442, 0.1979], ["O", "1a", 0.5178, 0.439, 0.1958], ["O", "1a", 0.5597, 0.0768, 0.8495], ["O", "1a", 0.6695, 0.5376, 0.4114], ["O", "1a", 0.6627, 0.8051, 0.6215], ["O", "1a", 1.0116, 0.4508, 0.1968]], "relaxed_in": "r²SCAN", "starting_structure": "a calculated one from the Materials Project"}, "ground_state": {"method": "r²SCAN", "program": "dft", "energy_above_hull_meV_per_atom": 0, "magnetic_order": "none"}, "notes_on_the_results": {"notes": ["By Löwdin's projections, Al's p orbital along the axis of Vzz holds 0.42 electrons, and the two across it 0.41 each on average. These counts move charge from anions to cations, so they compare only between sites with like neighbours, and to about 0.03 electron. In our tests an imbalance of under 0.2 electron followed the gradient poorly.", "Where the asymmetry is near 1, Vzz's sign and axis say little."]}, "run_times": {"this_property": ["r²SCAN single point with electric field gradients (22 atoms, 168 k-points): 16 s on 16 vCPUs (AMD EPYC).", "r²SCAN single point (22 atoms, 168 k-points): 23 s on 16 vCPUs (AMD EPYC).", "Together these used 10 vCPU-minutes."]}}